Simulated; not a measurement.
{"material": "amorphous SiO₂/largely crystalline HfO₂ with an oxide layer of 75% W and 25% Yb", "family": "dipole layers between amorphous silica and largely crystalline hafnia", "design": {"dopant": "W", "codopant": "Yb", "share": 25}, "added_cations_1e14_per_cm2": {"W": 5.44, "Yb": 1.81}, "method": "Learned potentials made this structure. NEP89 quenched the two films, and PET-MAD relaxed them, and then, with every mass set to 25 u, melted the middle of the stack at 5000 K, held it at 3200 K for 4.5 ps, cooled it to 1400 K in 9 ps and then to 100 K, and relaxed it. r²SCAN in VASP at 420 eV (PAW, Γ point, dipole correction) then relaxed it for up to 12 steps, towards 0.12 eV/Å. Atoms tagged 0 stayed where the potentials put them, and those tagged 2 moved as one body. A threshold shift is the vacuum step of a blank, which is the same stack with a layer of HfO₂, less this stack's. The learned potential is poor for open 4f shells, so it melted Lu in place of Yb, and only the DFT relaxation tells the two apart. There Yb is trivalent, with its 4f electrons held in the core, so their levels are left out of the gap. Our DFT code has no PAW file of Eu, Gd or Yb with 4f in the core, so VASP calculated these cells. The undoped ones are our DFT code's.", "check_against_measurements": "This method missed its check: for six elements, differences between mean shifts were 0.32 V off, where 0.25 was allowed and predicting no change gives 0.44. That supports a large change's direction, and not its size. The other quantities are unchecked. No measured shift was compared for W. No measured shift was compared for Yb.", "limits": "There is no silicon channel, gate metal or fixed charge, and the layer was put at the interface by hand. The potentials have no explicit long-range electrostatics. PET-MAD's energies favour large dipoles more than r²SCAN's do, so it probably exaggerates differences between layers. The slab's free faces can set its gap. The melt's height is fixed by an assumed volume for each oxide, which the added thickness mostly repeats.", "note": "This is one small glass. Its step scatters from glass to glass by 0.6 to 1.2 V, depending on the layer, so only the mean of many is a prediction. A state's shares are of its weight inside VASP's PAW spheres, and another division would give other shares.", "zero_of_the_shifts": "The blank only adds HfO₂ to HfO₂, which should shift nothing, yet its vacuum step lies 0.26 ± 0.05 V from that of the stack with no layer, for an unknown cause. So the zero of these shifts is unsure by about that much, and those from the blank were mostly more negative than the measured ones. This layer's mean shift is negative from the blank and positive from the stack with no layer, so the calculation doesn't show which way it moves a threshold.", "threshold_shift_of_all_cells_V": {"mean": -0.183, "standard_error": 0.09, "cells": 126, "mean_from_the_stack_with_no_layer": 0.083}, "r2SCAN": {"vacuum_step_hafnia_less_silica_eV": -0.14, "slab_gap_eV": 2.039, "highest_filled_state_shares": {"O": 0.94, "Si": 0.0, "Hf": 0.06, "Yb": 0.0, "W": 0.0}, "lowest_empty_state_shares": {"O": 0.21, "Si": 0.0, "Hf": 0.07, "Yb": 0.01, "W": 0.71}, "threshold_shift_V": -0.81, "largest_force_left_eV_per_angstrom": 0.198, "dopants": {"W": {"effective_coordination_number": 4.49, "oxygen_bond_angstrom": 1.84, "share_of_its_oxygens_on_Si": 0.0, "share_of_its_oxygens_on_Hf": 0.7}, "Yb": {"effective_coordination_number": 5.11, "oxygen_bond_angstrom": 2.217, "share_of_its_oxygens_on_Si": 0.3, "share_of_its_oxygens_on_Hf": 0.4}}, "Si_O_Si_bridges": 45, "oxygens_on_one_Si": 6, "O_O_bonds": 0}, "structure_from_the_learned_potentials": {"cell_angstrom": [10.5, 10.5, 30.0], "elements": "O O O O Si O O Si O O O Si O O Si O O Si O O O O O O O O O O Si O Si O Si O O Si O Si O O O O Si O Si O O Si O O Si Si Si O O Si O O O O O Si Si O Si Si O Si Si Si O O O O O O O O O O Hf Hf Hf Hf Hf O Hf O O Hf Hf O O O O O O O O Hf O O O Hf Hf O Hf O O Hf Hf O Hf O O Hf O O O O O O Hf O O Hf Hf Hf O O Hf Hf Hf O Hf O O O O O O O O O O O O O O O O O Yb O W O W O W W O O W Yb O O O O O W O O O", "tags": "01000010101100001000110010110110011101110110101010101000111111100011011021212121222121112212122222112212122111122221211112211211211122221111122111111111111111111111111111111", "positions_angstrom": [[1.927, 1.31, 7.446], [6.443, 6.87, 11.779], [3.949, 4.829, 5.675], [0.362, 1.265, 5.325], [1.901, 1.433, 5.813], [4.692, 8.739, 5.191], [6.065, 4.948, 16.171], [2.369, 4.428, 5.805], [1.399, 1.251, 11.946], [0.579, 6.617, 7.249], [0.603, 6.66, 11.79], [5.354, 7.622, 12.672], [9.398, 4.539, 7.026], [5.057, 4.369, 7.876], [8.849, 8.543, 5.871], [2.846, 0.21, 5.299], [0.728, 9.233, 11.766], [0.757, 1.27, 8.563], [10.086, 7.746, 5.15], [2.122, 8.178, 5.67], [9.425, 0.652, 11.189], [8.63, 5.595, 11.442], [7.41, 8.107, 5.238], [7.438, 3.297, 8.251], [5.414, 2.529, 9.744], [5.612, 6.641, 6.485], [4.73, 7.85, 9.236], [2.21, 7.863, 10.064], [5.364, 5.053, 6.445], [0.172, 4.099, 11.773], [2.74, 2.13, 11.875], [6.166, 9.104, 7.309], [8.04, 3.655, 6.774], [2.486, 3.459, 10.867], [0.445, 5.061, 9.386], [8.667, 8.213, 9.028], [9.86, 1.13, 7.758], [0.474, 0.2, 11.148], [4.05, 1.274, 11.473], [0.521, 2.561, 9.492], [2.357, 2.89, 5.252], [8.014, 9.59, 9.579], [7.307, 6.082, 10.687], [6.804, 4.389, 5.964], [0.927, 3.834, 10.367], [1.598, 4.3, 7.261], [8.165, 9.076, 12.166], [5.981, 8.136, 6.001], [6.73, 0.71, 11.234], [1.528, 5.65, 5.05], [5.347, 1.104, 10.483], [9.491, 1.085, 6.171], [6.081, 3.776, 9.003], [8.904, 10.156, 5.719], [3.611, 9.394, 7.497], [0.962, 7.053, 5.732], [3.74, 5.946, 10.985], [10.101, 7.981, 9.724], [7.701, 6.968, 9.402], [1.012, 0.079, 9.609], [6.435, 4.839, 10.16], [8.053, 10.242, 11.086], [3.725, 7.485, 10.461], [8.875, 8.168, 7.445], [4.966, 9.235, 8.388], [0.256, 5.11, 7.764], [4.272, 8.393, 11.721], [10.01, 5.523, 12.244], [3.306, 9.262, 5.898], [0.778, 7.919, 10.802], [5.074, 10.482, 9.37], [8.444, 2.309, 5.951], [2.539, 6.544, 24.888], [5.029, 7.719, 16.765], [2.535, 1.294, 24.89], [2.358, 8.054, 15.189], [6.036, 8.984, 24.946], [9.513, 10.403, 21.302], [4.284, 1.334, 22.936], [1.146, 4.995, 16.136], [9.537, 5.172, 23.416], [4.287, 2.587, 24.52], [0.788, 7.836, 24.518], [6.467, 0.791, 17.451], [7.786, 7.837, 24.518], [1.62, 2.209, 16.628], [0.786, 5.931, 20.662], [9.27, 4.315, 17.218], [7.786, 1.336, 22.935], [0.787, 2.586, 24.519], [0.757, 9.592, 20.785], [2.537, 8.984, 24.95], [2.128, 5.288, 13.859], [0.788, 4.058, 23.13], [0.783, 1.335, 22.934], [2.537, 3.735, 24.948], [9.535, 6.541, 24.888], [7.784, 6.586, 22.933], [6.409, 9.75, 16.067], [0.86, 6.663, 14.844], [6.035, 6.543, 24.888], [9.537, 3.732, 24.941], [1.33, 5.127, 18.821], [2.539, 10.422, 23.421], [8.543, 2.835, 18.541], [6.036, 1.294, 24.89], [6.036, 5.173, 23.417], [6.056, 5.686, 21.227], [7.744, 1.15, 19.217], [7.931, 6.191, 20.635], [4.266, 6.363, 20.703], [7.786, 9.309, 23.13], [6.037, 10.423, 23.42], [9.537, 8.981, 24.941], [6.037, 3.734, 24.945], [7.781, 9.983, 20.424], [4.284, 6.584, 22.931], [0.405, 10.295, 18.977], [2.533, 10.28, 21.247], [2.596, 5.386, 21.272], [4.258, 8.226, 20.039], [4.286, 4.057, 23.131], [4.286, 7.835, 24.518], [7.66, 4.365, 19.483], [5.682, 1.69, 15.617], [7.787, 2.587, 24.519], [6.086, 4.805, 18.208], [3.708, 4.969, 12.714], [4.287, 9.307, 23.131], [8.213, 8.095, 20.534], [1.855, 3.467, 15.034], [4.262, 10.155, 20.204], [9.538, 10.422, 23.418], [0.79, 9.309, 23.132], [2.537, 5.172, 23.418], [7.786, 4.059, 23.129], [5.975, 10.303, 21.194], [7.667, 3.236, 14.794], [1.126, 7.777, 20.306], [7.848, 7.582, 15.929], [9.547, 5.22, 21.346], [9.537, 1.29, 24.891], [0.786, 6.583, 22.934], [4.89, 0.249, 18.423], [8.247, 0.729, 14.0], [4.527, 6.558, 13.585], [0.025, 7.089, 16.719], [1.709, 10.113, 16.924], [3.842, 3.625, 15.648], [5.358, 3.876, 13.466], [0.024, 2.387, 18.836], [5.941, 8.674, 13.743], [4.401, 9.03, 15.157], [4.434, 5.248, 19.055], [8.967, 2.022, 14.972], [7.288, 9.387, 18.377], [1.28, 1.228, 18.152], [10.441, 8.555, 14.515], [5.592, 3.462, 15.206], [10.486, 5.57, 17.681], [8.631, 1.581, 16.734], [0.051, 0.55, 15.077], [1.306, 9.779, 15.19], [8.134, 9.08, 14.208], [6.532, 2.875, 17.733], [10.427, 2.967, 14.447], [2.902, 2.91, 13.279], [6.916, 6.701, 18.495], [2.682, 1.364, 19.137], [6.73, 8.051, 17.2], [9.586, 6.258, 19.106], [2.767, 10.447, 14.394], [9.861, 5.787, 13.813]]}, "structure_after_r2SCAN": {"cell_angstrom": [10.5, 10.5, 30.0], "elements": "O O O O Si O O Si O O O Si O O Si O O Si O O O O O O O O O O Si O Si O Si O O Si O Si O O O O Si O Si O O Si O O Si Si Si O O Si O O O O O Si Si O Si Si O Si Si Si O O O O O O O O O O Hf Hf Hf Hf Hf O Hf O O Hf Hf O O O O O O O O Hf O O O Hf Hf O Hf O O Hf Hf O Hf O O Hf O O O O O O Hf O O Hf Hf Hf O O Hf Hf Hf O Hf O O O O O O O O O O O O O O O O O Yb O W O W O W W O O W Yb O O O O O W O O O", "tags": "01000010101100001000110010110110011101110110101010101000111111100011011021212121222121112212122222112212122111122221211112211211211122221111122111111111111111111111111111111", "positions_angstrom": [[1.927, 1.31, 7.446], [6.409, 6.851, 11.81], [3.949, 4.829, 5.675], [0.362, 1.265, 5.325], [1.901, 1.433, 5.813], [4.692, 8.739, 5.191], [5.982, 5.022, 16.295], [2.369, 4.428, 5.805], [1.437, 1.273, 11.964], [0.579, 6.617, 7.249], [0.614, 6.664, 11.752], [5.366, 7.726, 12.64], [9.398, 4.539, 7.026], [5.057, 4.369, 7.876], [8.849, 8.543, 5.871], [2.846, 0.21, 5.299], [0.744, 9.249, 11.772], [0.757, 1.27, 8.563], [10.086, 7.746, 5.15], [2.122, 8.178, 5.67], [9.45, 0.686, 11.2], [8.623, 5.622, 11.433], [7.41, 8.107, 5.238], [7.438, 3.297, 8.251], [5.411, 2.511, 9.704], [5.612, 6.641, 6.485], [4.731, 7.826, 9.205], [2.219, 7.889, 10.056], [5.364, 5.053, 6.445], [0.152, 4.118, 11.775], [2.748, 2.208, 11.919], [6.166, 9.104, 7.309], [8.04, 3.655, 6.774], [2.473, 3.486, 10.859], [0.435, 5.059, 9.382], [8.666, 8.236, 9.033], [9.86, 1.13, 7.758], [0.502, 0.229, 11.169], [4.089, 1.376, 11.536], [0.519, 2.565, 9.49], [2.357, 2.89, 5.252], [8.039, 9.626, 9.584], [7.29, 6.097, 10.695], [6.804, 4.389, 5.964], [0.915, 3.839, 10.373], [1.598, 4.3, 7.261], [8.174, 9.132, 12.191], [5.981, 8.136, 6.001], [6.745, 0.744, 11.218], [1.528, 5.65, 5.05], [5.339, 1.118, 10.5], [9.491, 1.085, 6.171], [6.08, 3.774, 9.004], [8.904, 10.156, 5.719], [3.611, 9.394, 7.497], [0.962, 7.053, 5.732], [3.738, 6.01, 11.078], [10.104, 8.004, 9.719], [7.679, 7.014, 9.427], [1.022, 0.092, 9.621], [6.433, 4.847, 10.154], [8.073, 10.284, 11.092], [3.733, 7.514, 10.452], [8.875, 8.168, 7.445], [4.966, 9.235, 8.388], [0.256, 5.11, 7.764], [4.315, 8.484, 11.65], [10.007, 5.558, 12.236], [3.306, 9.262, 5.898], [0.785, 7.942, 10.792], [5.044, 10.458, 9.416], [8.444, 2.309, 5.951], [2.483, 6.568, 24.957], [4.952, 7.735, 16.804], [2.479, 1.319, 24.96], [2.256, 8.075, 15.225], [5.981, 9.009, 25.015], [9.433, 10.381, 21.374], [4.228, 1.359, 23.005], [1.046, 5.07, 16.21], [9.482, 5.197, 23.485], [4.231, 2.612, 24.589], [0.732, 7.861, 24.587], [6.382, 0.816, 17.503], [7.73, 7.862, 24.587], [1.532, 2.301, 16.679], [0.726, 6.011, 20.768], [9.167, 4.392, 17.325], [7.73, 1.361, 23.004], [0.731, 2.611, 24.588], [0.715, 9.682, 20.882], [2.482, 9.009, 25.019], [2.097, 5.404, 13.975], [0.733, 4.083, 23.199], [0.727, 1.36, 23.003], [2.482, 3.76, 25.017], [9.48, 6.566, 24.957], [7.728, 6.611, 23.002], [6.312, 9.78, 16.115], [0.751, 6.729, 14.945], [5.979, 6.568, 24.957], [9.481, 3.757, 25.01], [1.267, 5.247, 18.911], [2.484, 10.447, 23.49], [8.469, 2.885, 18.615], [5.981, 1.319, 24.96], [5.981, 5.198, 23.486], [5.989, 5.696, 21.321], [7.685, 1.178, 19.232], [7.854, 6.215, 20.743], [4.21, 6.405, 20.811], [7.731, 9.334, 23.199], [5.981, 10.448, 23.489], [9.482, 9.006, 25.01], [5.982, 3.759, 25.014], [7.714, 10.025, 20.466], [4.229, 6.609, 23.0], [0.392, 10.366, 19.069], [2.495, 10.343, 21.33], [2.53, 5.456, 21.361], [4.23, 8.276, 20.169], [4.231, 4.082, 23.2], [4.231, 7.86, 24.587], [7.588, 4.392, 19.582], [5.628, 1.749, 15.689], [7.732, 2.612, 24.588], [6.017, 4.84, 18.332], [3.662, 5.107, 12.841], [4.231, 9.332, 23.2], [7.963, 8.122, 20.604], [1.787, 3.568, 15.118], [4.23, 10.198, 20.331], [9.483, 10.447, 23.487], [0.735, 9.334, 23.201], [2.482, 5.197, 23.487], [7.731, 4.084, 23.198], [5.943, 10.364, 21.281], [7.59, 3.331, 14.844], [1.018, 7.862, 20.432], [7.788, 7.63, 15.931], [9.495, 5.286, 21.432], [9.482, 1.315, 24.96], [0.73, 6.608, 23.003], [4.871, 0.291, 18.55], [8.201, 0.802, 14.039], [4.439, 6.793, 13.634], [-0.071, 7.182, 16.794], [1.59, 10.203, 16.948], [3.763, 3.663, 15.739], [5.287, 4.05, 13.576], [-0.05, 2.469, 18.921], [5.962, 8.771, 13.703], [4.324, 8.858, 15.099], [4.377, 5.295, 19.173], [8.91, 2.128, 15.002], [7.264, 9.423, 18.401], [1.216, 1.318, 18.223], [10.36, 8.63, 14.593], [5.531, 3.537, 15.318], [10.393, 5.661, 17.784], [8.65, 1.654, 16.758], [0.086, 0.677, 14.958], [1.27, 9.859, 15.195], [8.077, 9.158, 14.251], [6.499, 2.923, 17.769], [10.377, 3.094, 14.502], [2.837, 3.029, 13.314], [6.853, 6.714, 18.509], [2.64, 1.484, 19.192], [6.671, 8.085, 17.231], [9.497, 6.353, 19.215], [2.814, 10.419, 14.432], [9.84, 5.858, 13.798]]}, "run_times": ["melt and quench of 2 cells with the learned potential PET-MAD, 64 runs (173 atoms): 2,274 to 6,916 s each on 4 vCPUs (AMD EPYC, Intel Xeon).", "r²SCAN relaxation in VASP, 128 runs (173 atoms): 1,358 to 14,206 s each on 16 vCPUs (AMD EPYC, Intel Xeon).", "HSE06 single point in VASP, 4 runs (173 atoms): 2,264 to 3,886 s each on 16 vCPUs (AMD EPYC, Intel Xeon)."]}